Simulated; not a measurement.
{"formula": "Pt9SnSb2", "space_group": "P2/m", "property": "Bader charges", "method": {"name": "r²SCAN, with Bader's analysis of the density", "program": "our DFT code", "known_error": "In our tests on over 100 crystals, our DFT code's and VASP's mean charges of an element differed by 0.01 e in the median, and by about 0.3 e at most, in perchlorates, where our DFT code's match a calculation with all the electrons."}, "notes": ["Sites are numbered by element in the order of the structure's list, and are given only where an element's atoms differ by 0.05 e or more.", "A Bader charge is not an oxidation state: in a salt it's usually smaller, and in an alloy it also counts how the atoms share the space.", "Our own script averages the atoms' charges, and gives any maximum of the density on a bond between two like atoms of a non-metal or metalloid to those atoms.", "Electrons between the atoms, as in an electride, count as an atom's unless the density has a maximum there.", "The values leave out spin–orbit coupling."], "caution": "The crystal's structure or ground state is in some doubt; see the notes after the results.", "values": {"mean_charges_e": {"Pt": -0.36, "Sn": 1.27, "Sb": 1.0}, "charges_of_unlike_sites_e": {"Pt1": -0.34, "Pt2": -0.37, "Pt3": -0.41, "Pt4": -0.32, "Pt5": -0.39, "Pt6": -0.36}, "mean_basin_volumes_Å3": {"Pt": 17.3, "Sn": 13.4, "Sb": 15.7}}, "structure": {"cell": {"a": 4.082, "b": 3.906, "c": 12.618, "beta": 94.13}, "sites": [["Pt", "1a", 0, 0, 0], ["Pt", "1e", 0.5, 0.5, 0], ["Pt", "1f", 0, 0.5, 0.5], ["Pt", "2m", 0.0374, 0, 0.6583], ["Pt", "2n", 0.0764, 0.5, 0.821], ["Pt", "2n", 0.4537, 0.5, 0.3361], ["Sn", "1g", 0.5, 0, 0.5], ["Sb", "2m", 0.4518, 0, 0.166]], "relaxed_in": "r²SCAN", "starting_structure": "a calculated one from the Alexandria database"}, "ground_state": {"method": "r²SCAN", "program": "our DFT code", "energy_above_hull_meV_per_atom": 106, "magnetic_order": "none"}, "notes_on_the_results": {"notes": ["The remaining notes are on the crystal's structure and ground state.", "Started from a learned potential's guess instead, DFT relaxes the crystal into another form, with space group P2/m and 16.86 Å³ per atom, which is 15 meV per atom lower, and which the energy above the hull doesn't count."]}, "run_times": {"this_property": ["Our DFT code, r²SCAN single point with Bader charges (12 atoms, 432 k-points): 22 s on 16 vCPUs (Intel Xeon)."]}}